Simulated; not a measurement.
{"formula": "As2Se3", "space_group": "P2_1/c", "property": "Seebeck coefficient against doping and temperature", "of": {"carriers": "electrons"}, "method": {"name": "Boltzmann equation at a constant relaxation time, on HSE06's bands with spin–orbit coupling, as our own script fitted them to its levels and r²SCAN's", "program": "The DFT code and BoltzTraP2 26.3.1", "known_error": "In our only tests with gaps over 1 eV in r²SCAN, on three oxides and TiCoSb, whose gaps reach 2.2 eV, it fell short of all 14 measured coefficients, typically by a third. Our checks add no k-points between the lines that a note describes, so a value can occasionally be off by several times what they show, above all where many bands cross near an edge, as in a supercell."}, "notes": ["Each mass is that of one parabolic band with as many electrons and the same conductivity or Seebeck coefficient.", "The values without an axis are for grains of all orientations side by side. In so low a symmetry the axes are the conductivity's principal ones, which are found anew at each doping and temperature.", "While one sign of carrier conducts, the coefficient depends on how the relaxation time changes with energy, and not on its length. The second set of values has scattering in proportion to the density of states, which in doped crystals missed measurements by more, nearly always falling short, and sometimes had the wrong sign.", "The highest power factor is sought among the dopings of 10¹⁷ to 10²¹ per cm³ that give the coefficient the carriers' own sign, and leave the Fermi level within 0.5 eV of the gap.", "Doping only moves the Fermi level in the static crystal's bands, which is crude at 10²¹ per cm³. Phonon drag and polarons are left out, and whether the crystal can be so doped or so heated isn't calculated.", "The remaining notes are on the crystal's structure and ground state.", "The gap in r²SCAN+rVV10 is typically 20 to 30% too narrow, by our tests."], "values": {"net_doping_per_cm3": [1e+18, 1e+19, 1e+20, 1e+21], "seebeck_coefficient_microvolt_per_K": {"300 K": [-617, -420, -227, -62], "600 K": [-690, -492, -295, -106], "900 K": [-726, -528, -330, -136]}, "seebeck_coefficient_with_scattering_by_density_of_states_microvolt_per_K": {"300 K": [-570, -372, -185, -53], "600 K": [-665, -467, -272, -104], "900 K": [-715, -516, -320, -136]}, "seebeck_coefficient_by_axis_microvolt_per_K": {"best conducting": {"300 K": [-610, -412, -220, -65], "600 K": [-686, -488, -291, -103], "900 K": [-721, -522, -324, -128]}, "second": {"300 K": [-616, -418, -226, -52], "600 K": [-685, -486, -289, -98], "900 K": [-720, -522, -323, -130]}, "third": {"300 K": [-641, -443, -246, -73], "600 K": [-709, -510, -313, -124], "900 K": [-746, -548, -350, -154]}}, "conductivity_over_relaxation_time_1e18_per_ohm_m_s": {"300 K": [0.033, 0.32, 3.1, 24], "600 K": [0.026, 0.26, 2.6, 22], "900 K": [0.023, 0.23, 2.3, 20]}, "conductivity_over_relaxation_time_by_axis_1e18_per_ohm_m_s": {"best conducting": {"300 K": [0.047, 0.47, 4.5, 32], "600 K": [0.037, 0.36, 3.6, 29], "900 K": [0.031, 0.31, 3.0, 26]}, "second": {"300 K": [0.032, 0.32, 3.1, 23], "600 K": [0.026, 0.25, 2.5, 20], "900 K": [0.022, 0.21, 2.1, 18]}, "third": {"300 K": [0.018, 0.18, 1.8, 16], "600 K": [0.017, 0.17, 1.7, 16], "900 K": [0.016, 0.16, 1.6, 15]}}, "undoped_seebeck_coefficient_microvolt_per_K": {"900 K": -9}, "undoped_seebeck_coefficient_with_scattering_by_density_of_states_microvolt_per_K": {"900 K": 258}, "undoped_seebeck_coefficient_by_axis_microvolt_per_K": {"best conducting": {"900 K": 542}, "second": {"900 K": -499}, "third": {"900 K": -561}}, "undoped_conductivity_over_relaxation_time_1e18_per_ohm_m_s": {"900 K": 6.7e-05}, "undoped_conductivity_over_relaxation_time_by_axis_1e18_per_ohm_m_s": {"best conducting": {"900 K": 9.6e-05}, "second": {"900 K": 6.5e-05}, "third": {"900 K": 3.8e-05}}, "undoped_carriers_of_each_sign_per_cm3": {"900 K": 1400000000000000.0}, "fermi_level_above_the_conduction_band_bottom_eV": {"300 K": [-0.12, -0.06, 0.0, 0.11], "600 K": [-0.3, -0.19, -0.06, 0.1], "900 K": [-0.5, -0.32, -0.14, 0.08]}, "conductivity_mass_in_electron_masses": {"300 K": [0.87, 0.87, 0.9, 1.2], "600 K": [1.1, 1.1, 1.1, 1.3], "900 K": [1.2, 1.2, 1.2, 1.4]}, "seebeck_mass_in_electron_masses": {"300 K": [2.6, 2.6, 2.6, 2.1], "600 K": [2.3, 2.3, 2.3, 1.9], "900 K": [2.0, 2.0, 2.0, 1.8]}, "highest_power_factor_over_relaxation_time_1e10_W_per_m_K2_s": {"300 K": 18, "600 K": 31, "900 K": 40}, "doping_at_that_power_factor_per_cm3": {"300 K": 2e+20, "600 K": 4e+20, "900 K": 6e+20}, "seebeck_coefficient_at_that_power_factor_microvolt_per_K": {"300 K": -164, "600 K": -176, "900 K": -183}, "gap_of_these_bands_eV": 1.98}, "structure": {"cell": {"a": 4.327, "b": 10.001, "c": 12.799, "beta": 109.23}, "sites": [["As", "4e", 0.1074, 0.1756, 0.4892], ["As", "4e", 0.374, 0.1972, 0.7646], ["Se", "4e", 0.1291, 0.6195, 0.5972], ["Se", "4e", 0.3164, 0.0914, 0.3468], ["Se", "4e", 0.4409, 0.7022, 0.3782]], "relaxed_in": "r²SCAN+rVV10", "starting_structure": "a measured one from the Crystallography Open Database"}, "ground_state": {"method": "r²SCAN+rVV10", "program": "dft", "energy_above_hull_meV_per_atom": 0, "magnetic_order": "none"}, "notes_on_the_results": {"notes": ["The bands are r²SCAN's, corrected by a fit to HSE06's own levels at 36 k-points. Near the edges the fit misses a point that is left out of it by about 6 meV, on average.", "The bands have a gap of 1.98 eV, against a gap of 1.52 eV in r²SCAN with spin–orbit coupling.", "The sums count the calculated bands' states within 1.2 eV of the band edges, with BoltzTraP2's limit on the Fermi function's argument (fd._FD_XMAX) set to 60. For the second set, our script finds the mean squared velocity at each energy in bins of 0.005 meV, on up to eight randomly shifted k-meshes.", "BoltzTraP2 interpolated the bands from 2,444 k-points that symmetry leaves distinct, and misses further points near the edges by about 1 meV. The crystal's lattice planes lie up to 12.1 Å apart, so each k-point near a band edge was put on a line of 16 across the zone, at right angles to those planes. As a check, the sums were repeated with lines of half as many, and with a Fourier series that is smoother from one line to the next, each time with other random shifts. That changes the given tables of Seebeck coefficients and conductivities by 5% or less, with a coefficient's size taken as at least 86 μV/K and at most 500.", "The undoped values hang on the gap, and the coefficient above all on the assumption that electrons and holes have the same relaxation time. At 900 K the two sets disagree even in its sign, so the bands alone don't settle it. At 900 K they hold only for a perfect crystal, since a real one's defects can outnumber so few carriers. At 300 and 600 K so few carriers cross the gap that they aren't given."]}, "run_times": {"this_property": ["r²SCAN single point (20 atoms, 20 k-points): 11 s on 4 vCPUs (AMD EPYC).", "r²SCAN single point (20 atoms, 84 k-points): 28 s on 16 vCPUs (Intel Xeon).", "r²SCAN single point with band energies, 3 runs (20 atoms, 20 k-points): from 14 s (bands at 30 k-points) to 19 s (bands at 61 k-points) on 16 vCPUs, summing to 50 s.", "r²SCAN+SOC single point with band energies, 56 runs (20 atoms, 20 k-points): from 21 s (bands at 4 k-points) to 11 min (bands at 49 k-points) on 16 vCPUs, summing to 2.2 h.", "Gaussian-process model of a hybrid's correction to the bands, 3 runs: 4 to 5 s each on 4 vCPUs (AMD EPYC), summing to 14 s.", "HSE06+SOC single point with band energies, 5 runs (20 atoms, 8 k-points, bands at 6 k-points, light settings): 2.0 to 3.0 min each on 32 vCPUs (AMD EPYC), summing to 13 min.", "BoltzTraP2, band interpolation and Boltzmann transport, 3 runs (20 atoms, 20 bands): from 46 s (1,348 irreducible k-points) to 90 s (2,444 irreducible k-points) on 4 vCPUs (AMD EPYC), summing to 3.1 min.", "Together these used 43 vCPU-hours."]}}